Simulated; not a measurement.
{"molecule": "BCl2(AsH3)", "what": "The cross section and rate for the ionisation of (arsine)dichloroboron by electrons, with its polarisability, in the gas", "formula": "H3AsBCl2", "ligands": {"AsH3": "arsine"}, "about": "Each species is calculated as one molecule in vacuum, in its lowest form found. Molecules are chosen to fill series, and some have never been made.", "series": ["The ions of MCl2(AsH3), in the gas", "The ions of B(AsH3)X2, in the gas", "The ions of BCl2L (L neutral), in the gas", "The ions of BClₙ(AsH3), in the gas"], "method": {"structure": "The lowest form found of the neutral, a doublet, from starts that the learned potential OrbMol-v2 proposed. It was relaxed in ωB97X-D3(BJ), in PySCF.", "cross_section": "The binary-encounter-Bethe (BEB) model of Kim and Rudd (Phys. Rev. A 50, 3954), a formula with no fitted constant, on the binding and kinetic energies of Hartree–Fock orbitals from PySCF 2.15.1. Those are in def2-TZVP. The level with the largest share (97%) of the orbital that ωB97X-D3(BJ)'s ion lacks is moved to ωB97M-V's vertical ionisation energy, as is any that lies above that, and the others keep Hartree–Fock's energies, which are often too deep. The rates depend strongly on those levels, so they're rougher than the peak. It's the total over all the ions that a collision gives, but leaves out excitation followed by autoionisation. Orbitals of like energies are listed together. Atoms beyond Ne have that basis uncontracted, and SBKJC core potentials, after Huo and Kim (Chem. Phys. Lett. 319, 576). Ionisation from those cores is left out.", "on_G₀W₀'s_levels": "The same sum, on ωB97X-D3(BJ)'s orbitals in that basis, with their binding energies from PySCF's G₀W₀ (density-fitted, by analytic continuation), and with no level moved. Each estimates a band of the photoelectron spectrum, without spin–orbit coupling, though beyond about 20 eV a real band often breaks up into satellites. Levels that DFT puts deeper than 40 eV only keep DFT's energies, and are marked so. A level's make-up is Löwdin's, in the free atoms' orbitals. Each spin has levels of its own, which only roughly stand for the ion's multiplets.", "dipole_and_polarisability": "ωB97M-V without its VV10 term, in PySCF, with all electrons in x2c-TZVPPall and diffuse functions. The polarisability is the electronic part alone, from the dipole in small static fields."}, "checks_against_measurements": ["On 13 measured peak cross sections of main-group molecules (etchants, CO2 and halides of Si, Ga, Ge and Sn), BEB on Hartree–Fock's levels is off by a mean of 1.54 Å² (20.6%), and it misses the limits that were set beforehand (20% in values, 50% in their differences, and 85% of those with the right sign). Its mean signed error is -9.8%, and its largest is 3.71 Å². Its differences between related molecules are 38% off, and 10 of the 11 that are clearly not zero have the right sign. On those 13, BEB on G₀W₀'s levels is off by 22.7%, and misses the limits too. On 7 more (alcohols, oxides of nitrogen and C2H2), which are too few to judge, the two are off by 12.5% and 20.6%, or 16.1% and 19.5% with a rough value for SiMe4.", "The rates, and the cross sections away from the peak, aren't checked.", "On 240 measured photoelectron bands up to 20 eV, of 50 small closed-shell molecules with no metal (matched in order), G₀W₀ is off by a mean of 0.24 eV (1.6%) and at most 1.0 eV, which passes the limit of 3% that was set beforehand. On 58 measured first bands of closed shells, many with heavy atoms, G₀W₀ is off by a mean of 0.15 eV (1.3%) and at most 0.5 eV, which passes the limit of 3% that was set beforehand. Radicals' aren't checked.", "On 16 measured polarisabilities (of hydrides, halides, three metallocenes and OsO4), ωB97M-V is off by a mean of 0.31 Å³ (3.6%), which passes the limit of 6% that was set beforehand, as do its trends. It had no case like this one, so this counts as unchecked."], "vertical_ionisation_energy_eV": {"ωB97M-V": 6.44, "PBE0-D3(BJ)": 6.64, "r²SCAN-D4": 6.69, "B2GP-PLYP-D3(BJ)": 6.48, "CCSD(T)": 6.5}, "Hartree–Fock_orbitals_[binding_eV,kinetic_eV,electrons]": [[7.2, 23.6, 1, "moved to the ionisation energy"], [11.7, 23.9, 4], [11.9, 23.6, 1], [12.4, 23.6, 1], [12.9, 21.2, 1], [13.7, 20.6, 1], [14.5, 23.9, 2], [14.8, 19.1, 2], [15.0, 15.3, 1], [15.8, 15.8, 3], [17.5, 23.9, 1], [18.5, 23.8, 1], [25.1, 10.6, 2], [29.1, 15.3, 2], [30.1, 15.3, 2], [208.7, 296.8, 2]], "BEB_cross_section_Å²": {"8 eV": 0.364, "10 eV": 0.791, "12 eV": 1.19, "15 eV": 2.66, "20 eV": 5.89, "30 eV": 10.1, "50 eV": 13.1, "70 eV": 13.4, "100 eV": 12.7, "200 eV": 9.57, "500 eV": 5.39, "1000 eV": 3.21}, "its_peak": {"eV": 64, "Å²": 13.5}, "BEB_rate_coefficient_for_Maxwellian_electrons_m³_per_s": {"kT = 2 eV": {"value": 9.9e-16, "with_the_methods'_highest_and_lowest_ionisation_energies": [8.4e-16, 9.9e-16]}, "kT = 3 eV": {"value": 4.9e-15, "with_the_methods'_highest_and_lowest_ionisation_energies": [4.5e-15, 4.9e-15]}, "kT = 5 eV": {"value": 2.4e-14, "with_the_methods'_highest_and_lowest_ionisation_energies": [2.3e-14, 2.4e-14]}, "kT = 10 eV": {"value": 1.1e-13, "with_the_methods'_highest_and_lowest_ionisation_energies": [1e-13, 1.1e-13]}}, "on_G₀W₀'s_levels": {"G₀W₀_levels_[binding_eV,kinetic_eV,electrons,make-up]": [[6.6, 23.9, 1, "42% B 2p, 24% Cl 3p"], [11.1, 24.1, 4, "88% Cl 3p"], [11.3, 23.7, 1, "99% Cl 3p"], [11.6, 23.8, 1, "99% Cl 3p"], [12.2, 21.1, 1, "79% Cl 3p"], [12.7, 20.8, 1, "70% Cl 3p, 20% B 2p"], [13.7, 24.1, 2, "68% Cl 3p"], [13.9, 19.4, 2, "42% Cl 3p, 24% As 4p"], [14.3, 15.1, 1, "44% As 4p, 43% H 1s"], [14.7, 15.5, 1, "41% H 1s, 41% As 4p"], [15.1, 16.0, 2, "40% H 1s, 40% As 4p"], [16.3, 24.4, 1, "43% Cl 3p, 20% B 2s"], [16.6, 24.3, 1, "37% Cl 3p, 22% B 2s"], [22.5, 10.7, 2, "56% As 4s, 27% H 1s"], [24.7, 15.5, 2, "79% Cl 3s, 20% B 2p"], [25.5, 15.5, 2, "74% Cl 3s"], [188.2, 296.5, 2, "100% B 1s", "DFT's"]], "BEB_cross_section_Å²": {"8 eV": 0.29, "10 eV": 0.693, "12 eV": 1.28, "15 eV": 3.14, "20 eV": 6.8, "30 eV": 11.4, "50 eV": 14.6, "70 eV": 14.8, "100 eV": 13.9, "200 eV": 10.4, "500 eV": 5.81, "1000 eV": 3.45}, "its_peak": {"eV": 62, "Å²": 14.9}, "BEB_rate_coefficient_for_Maxwellian_electrons_m³_per_s": {"kT = 2 eV": 9.5e-16, "kT = 3 eV": 5.2e-15, "kT = 5 eV": 2.7e-14, "kT = 10 eV": 1.2e-13}, "agreement": "Its first level, at 6.65 eV, is 3% above ωB97M-V's vertical ionisation energy. Its peak is 10% above that on Hartree–Fock's levels, and its rate at kT = 3 eV is 6% above theirs."}, "in_ωB97M-V": {"dipole_moment_D": 4.41, "mean_polarisability_Å³": 12.7}, "atoms_in_ωB97X-D3(BJ)_Å": "B 0.000 0.000 0.000; Cl 1.575 0.184 0.801; Cl -0.616 1.211 -1.145; As -0.549 -1.868 -0.368; H -0.357 -2.740 0.831; H -2.014 -1.960 -0.651; H -0.024 -2.819 -1.451", "run_times": ["ωB97X-D3(BJ) relaxations of a neutral species, with its vibrations, and its single points in four functionals and with spin–orbit coupling, and its ions at that structure, its Hartree–Fock orbitals and its dipole in small fields, in PySCF (7 atoms): 477 s on 4 vCPUs (AMD EPYC).", "ωB97X-D3(BJ) single points of a neutral and its cation, with the neutral's Hartree–Fock orbitals and G0W0 levels, in PySCF (7 atoms): 69 s on 4 vCPUs (AMD EPYC)."]}